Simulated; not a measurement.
{"property": "adsorption energy", "adsorbate": "AlCl3", "adsorbate_name": "aluminium trichloride", "adsorbate_formula": "AlCl3", "surface": "a free monolayer of h-BN", "series": ["Adsorption of the methylaluminium chlorides on a free monolayer of h-BN, changing the number of Cl", "Adsorption of compounds of Al on a free monolayer of h-BN, changing the ligands", "Adsorption of AlCl3 on layered materials, changing the material"], "definition": "The energy of the slab with one adsorbate, less those of the relaxed clean slab and the free adsorbate, so that a negative one means binding. It has no zero-point, thermal or spin–orbit term.", "method": "Plane-wave PAW DFT, with a dipole correction and Gaussian smearing of 0.01 eV, extrapolated to none. r²SCAN+rVV10 relaxed the slabs at a cutoff of 570 eV with the Γ point. rev-vdW-DF2, RPBE-D3, HSE06-D3 and ωB97M-V are self-consistent single points on those structures, at 510 eV (570 for ωB97M-V). D3 is the dftd3 library's, with zero damping for RPBE and Becke–Johnson damping for HSE06. The free adsorbate is in a box, at Γ. The DFT code's cutoffs are the middle of a smooth edge, and its single points have its search for lower electronic states. The slab's runs have no spin, and that with the adsorbate was tested for a magnetic state.", "slab": "The sheet has the bulk crystal's lattice, and one atom is held so that it can't drift. Its cell has 25 B and 25 N, and one adsorbate on one side, which is 0.74 per nm².", "search": "The learned potential PET-MAD with D3 and another learned potential proposed poses from 208 starts and 48 further moves. DFT took a few steps in 10 trials, and went on to relax 3. The search was for the whole molecule, and didn't look for its reactions, whose products may lie much lower. Starts were put in contact, so a barrier may lie between the gas and a structure here.", "known_errors": "Against 9 measured energies of hydrocarbons, N₂ and CO on graphite or graphene, r²SCAN+rVV10 passed our check. It missed them by 0.01 eV on average (3% of their mean), and changes between like cases by 0.02 eV (7%). The other methods' errors in the energies were 6% in rev-vdW-DF2 and 6% in RPBE-D3. None of those adsorbates had Al or Cl, so this case counts as unchecked. In 76 adsorptions of molecules on silicon and, less often, its oxide and nitride, mostly weak ones, the mean differences from our values corrected to CCSD(T) were 8% (0.05 eV) for r²SCAN+rVV10, 10% for rev-vdW-DF2, 12% for ωB97M-V, 15% for RPBE-D3 and 17% for HSE06-D3. In 70 random cases, two searches that were at least as thorough as this one differed by over 0.05 eV in five (by up to 1.2 eV, or about 50%), and in a sixth only one of them found a minimum with the molecule whole. So a lower structure is missed in a few per cent or more. In 25 cases, 1.3 to 2 times the area moved the energy by 0.02 eV on average (1%), and 0.19 at most. In 27 cases on nine crystalline faces, a slab half as thick again moved it by 0.01 eV on average (1%) and 0.08 at most, but on rutile TiO₂(110) the thickness moved it by up to 0.3 eV (12%).", "notes": ["The energies count from a single molecule, but its vapour can be largely dimers or larger clusters, from which it would bind less strongly."], "adsorption_energy_eV": {"r²SCAN+rVV10": -0.82, "rev-vdW-DF2": -0.71, "RPBE-D3": -0.69, "HSE06-D3": -0.87, "ωB97M-V": -0.91}, "agreement": "The 5 functionals agree on the sign. They span 0.22 eV, or 27% of r²SCAN+rVV10's value.", "the_same_from_half_of_Al2Cl6_eV": {"r²SCAN+rVV10": -0.1, "rev-vdW-DF2": -0.08, "RPBE-D3": -0.12, "HSE06-D3": -0.16, "ωB97M-V": -0.22}, "log10_of_the_desorption_rate_per_s": {"about": "Only an estimate, which takes the binding energy for the barrier. Its prefactor of 1e16 per second is assumed, and could be off by two or three powers of ten. Each 0.1 eV of error in the energy is about another, and r²SCAN+rVV10 mostly binds too strongly, so the true rate is probably higher, and may lie outside the range. A reaction may come first.", "150 °C": {"r²SCAN+rVV10": 6, "range_over_the_functionals": [5, 8]}, "300 °C": {"r²SCAN+rVV10": 9, "range_over_the_functionals": [8, 10]}}, "in_r²SCAN+rVV10": {"geometry": {"about": "A bond here is a distance within 0.4 Å of the sum of two covalent radii, or 0.3 Å with H.", "binding": "Its Al is bonded to 1 N of the surface.", "bonds_to_the_surface": {"adsorbate Al (which had bonds to 3 Cl) to surface N (which had bonds to 3 B)": {"ang": [2.15], "bond_index_ICOBI": [0.3]}}, "height_of_its_lowest_Al_over_the_outermost_B_and_N_ang": 2.61, "its_most_changed_bonds_free_and_adsorbed_ang": {"Al–Cl": [[2.066, 2.11], [2.066, 2.11], [2.066, 2.11]]}, "angles_free_and_adsorbed_deg": {"at its bonded Al": [[120.0, 120.0, 120.0], [113.6, 113.7, 113.8]]}, "largest_move_in_the_slab_but_for_H_ang": {"N": 0.32}, "shortest_distance_to_its_periodic_images_ang": 8.97}, "parts_of_the_energy_eV": {"straining_the_slab": 0.45, "straining_the_adsorbate": 0.5, "joining_the_two_in_those_shapes": -1.77}, "rVV10's_term_within_the_whole_eV": -0.31, "bader_charges_e": {"net_on_the_adsorbate's_atoms": -0.01, "at_its_closest_bonds_before_and_after": {"adsorbate Al (which had bonds to 3 Cl)": [2.44, 2.47], "surface N (which had bonds to 3 B)": [-2.31, -2.37]}}, "dipole_of_the_free_adsorbate_debye": 0.0, "shift_of_the_vacuum_level_on_adsorption_eV": 1.08, "vibrations": {"about": "Harmonic and unscaled. The slab is fixed but for atoms bonded to the adsorbate (unless 6.5 or more times as heavy as their partner), so some modes are partly the slab's. The zero-point change is with all of it fixed. The adsorbed list has only modes with over 12% of their kinetic energy on the adsorbate, so it may lack the Al–N stretching against the surface, in which mostly the slab's lighter atom moves. Modes against the surface are rough, and those under 100 cm⁻¹ aren't listed.", "free_per_cm": [626, 624, 385, 200, 146, 145], "adsorbed_per_cm": [554, 554, 394, 235, 160, 160, 116, 112, 112], "change_of_zero_point_energy_on_adsorption_eV": 0.03}, "other_relaxed_structures": [{"binding": "No atom of it is within bonding distance of the surface, and it has no ordinary hydrogen bond.", "energy_from_the_same_zero_eV": -0.45}], "structure": {"about": "In Å, from the slab's nearest atom, with z along the outward normal.", "cell_ang": [[12.503, 0.0, 0.0], [-6.251, 10.828, 0.0], [0.0, 0.0, 21.0]], "adsorbate": ["Al -0.01 0.01 2.14", "Cl -0.04 -2.03 2.69", "Cl 1.77 1.01 2.69", "Cl -1.76 1.05 2.67"], "nearest_atoms_of_the_slab": ["N 0.00 0.00 0.00", "B 1.28 0.74 -0.31", "B 0.00 -1.47 -0.30", "B -1.27 0.74 -0.32", "N -1.25 2.16 -0.46", "N -1.25 -2.16 -0.45", "N 2.50 0.00 -0.45", "N -2.49 0.00 -0.46", "N 1.25 2.16 -0.45", "N 1.25 -2.16 -0.44", "B -2.50 2.89 -0.49", "B -1.25 -3.61 -0.48", "B -3.75 0.72 -0.49", "B 3.75 0.72 -0.48", "B 2.50 2.89 -0.48", "B 1.25 -3.61 -0.48", "B 0.00 2.89 -0.46", "B -2.50 -1.45 -0.46", "B 2.50 -1.44 -0.45", "N -3.75 2.16 -0.50"]}}, "orbital_levels_from_the_vacuum_eV": {"about": "A thin slab's edges differ from a thick crystal's, and may be those of either face. An empty level within 1.2 eV of the vacuum is left out.", "r²SCAN+rVV10": {"clean_slab_over_the_whole_zone": {"highest_filled": -6.03}, "free_adsorbate": {"highest_filled": -8.32, "lowest_empty": -1.8}, "clean_slab_on_the_mesh": {"highest_filled": -6.44}, "with_the_adsorbate_on_the_mesh": {"highest_filled": -7.47, "lowest_empty": -2.02, "shares_of_those_on_the_adsorbate": [0.01, 0.12]}}, "HSE06": {"clean_slab_over_the_whole_zone": {"highest_filled": -6.57}, "free_adsorbate": {"highest_filled": -9.01, "lowest_empty": -1.85}, "clean_slab_on_the_mesh": {"highest_filled": -7.0}, "with_the_adsorbate_on_the_mesh": {"highest_filled": -8.05, "lowest_empty": -1.93, "shares_of_those_on_the_adsorbate": [0.01, 0.13]}}}, "runs_below": "They are those on the slab with its adsorbate, and any that ran out of memory. The references' had like inputs, and are left out with their warnings. The first steps were stopped after six on purpose, which the DFT code can call a failure.", "run_times": ["relaxations with a learned potential, and not DFT (54 atoms): 16 s on one shared H100.", "search for poses with the learned potential PET-MAD-S 1.6.0 and D3 (54 atoms): 753 s on 16 vCPUs (AMD EPYC).", "r²SCAN+rVV10 first steps from several poses in the DFT code, 3 runs (54 atoms): 83 to 181 s each on 8 vCPUs (AMD EPYC, Intel Xeon).", "r²SCAN+rVV10 relaxation, 3 runs (54 atoms): 19 to 102 s each on 8 vCPUs (AMD EPYC).", "r²SCAN+rVV10 forces at displaced structures, for vibrations, in the DFT code (54 atoms): 502 s on 8 vCPUs (AMD EPYC).", "r²SCAN+rVV10 single point, 3 runs (54 atoms): 62 to 138 s each on 8 vCPUs (AMD EPYC).", "rev-vdW-DF2 and RPBE single points (54 atoms): 14 s on 8 vCPUs (AMD EPYC).", "HSE06 single point (54 atoms): 12 s on one H200.", "ωB97M-V single point (54 atoms): 12 s on one H200."]}